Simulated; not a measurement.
{"formula": "PaFe4P12", "space_group": "Im-3", "property": "orbital make-up of the electronic states", "method": {"name": "r²SCAN, with Löwdin's projections of the states", "program": "our DFT code", "known_error": "In our tests on 61 crystals, our DFT code and VASP agreed within 0.05 eV on a centre and 1 point on a share nine times in ten, but another choice of orbitals often changes a share by 10 to 60% of itself, and typically moves a centre by 0.1 eV, or by 0.3 for an early metal's d and 0.7 for a metal's p."}, "notes": ["Our DFT code projects the states on free atoms' orbitals, made orthogonal by Löwdin's method, and our own script averages over energy, so counts and shares are approximate.", "A shell's centre is the mean energy of the middle 80% of its filled states, over all its element's atoms, and its marks are the means around their 10% and 90% points. Its count includes its share of the bonds, so a formally empty shell has one too.", "Energies are from the valence-band top, and states are counted down to −12 eV, or −17 for Pa 6d and P 3p. A shell may have gaps between its marks, so its centre is a mean and needn't be a level. Weight in a distant band can pull a mark far out, and the centre too.", "In reality the 5f states of Pa are much changed by spin–orbit coupling and by correlation, which are left out, so their figures are only a rough guide.", "The shares of the highest filled and the lowest empty state are means over any states that are degenerate with them. Those within 0.3 eV can differ, since a flatter band nearby can outweigh that state.", "The rest of the states lies in shells that aren't named, such as most elements' outer s, or in no orbital, as between the atoms. Most metals' empty p shells aren't projected on, so their neighbours' counts and shares take in part of that weight.", "The d shell of Pa is wide enough to take in part of the neighbours' states, so its weight in the filled states can be too high.", "The remaining notes are on the crystal's structure and ground state.", "Few compounds of Pa have been made, so a missing competing phase is likelier than usual.", "A partly filled 5f shell has several states in r²SCAN, and a calculation can end in one that is up to 0.1 eV per atom above the lowest, with another gap and another ranking of the magnetic orders.", "The ground state's two gaps alone don't show whether spin–orbit coupling has inverted the bands.", "r²SCAN can choose the wrong magnetic order, or give one to a crystal that really has none."], "caution": "The crystal's structure or ground state is in some doubt; see the notes after the results.", "values": {"filled_shells": {"Pa 6d": {"electrons_per_atom": 2.9, "centre_eV": -6.12, "lower_mark_eV": null, "upper_mark_eV": -2.1}, "Pa 5f": {"electrons_per_atom": 2.1, "centre_eV": -1.67, "lower_mark_eV": -5.4, "upper_mark_eV": -0.1}, "Fe 3d": {"electrons_per_atom": 7.1, "centre_eV": -2.46, "lower_mark_eV": -5.2, "upper_mark_eV": -1.4}, "P 3p": {"electrons_per_atom": 3.4, "centre_eV": -4.89, "lower_mark_eV": -10.0, "upper_mark_eV": -2.0}}, "shares_within_0.3_eV_of_the_valence_band_top_percent": {"Pa 5f": 68, "Fe 3d": 17, "P 3p": 10, "Pa 6d": 1, "the rest": 4}, "shares_within_0.3_eV_of_the_conduction_band_bottom_percent": {"Pa 5f": 38, "Fe 3d": 24, "P 3p": 20, "Pa 6d": 9, "the rest": 10}, "shares_of_the_highest_filled_state_percent": {"Pa 5f": 66, "Fe 3d": 18, "P 3p": 13, "the rest": 3}, "shares_of_the_lowest_empty_state_percent": {"Pa 5f": 41, "Fe 3d": 23, "P 3p": 19, "Pa 6d": 5, "the rest": 12}, "other_spins_edge_below_the_valence_band_top_eV": 0.73, "other_spins_edge_above_the_conduction_band_bottom_eV": 0.14, "top_and_bottom_have_opposite_spins": false}, "structure": {"cell": {"a": 7.755}, "sites": [["Pa", "2a", 0, 0, 0], ["Fe", "8c", 0.25, 0.25, 0.25], ["P", "24g", 0, 0.1511, 0.3501]], "relaxed_in": "r²SCAN", "starting_structure": "a calculated one from the Alexandria database"}, "ground_state": {"method": "r²SCAN", "program": "our DFT code", "energy_above_hull_meV_per_atom": 0, "magnetic_order": "ferromagnetic", "kind_of_order_is_decided_in_this_method": false}, "notes_on_the_results": {"notes": ["Part of Pa 6d lies far down, among the s bands, which pull its lower mark down to −12.7 eV, so that isn't given as a value.", "The remaining notes are on the crystal's structure and ground state.", "The ground state's moments on protactinium are the spins alone, without the orbital moments that spin–orbit coupling brings. The real moments on protactinium, and their order, may be quite different, or they may vanish.", "A distortion to a lower symmetry shifts atoms by up to 0.01 Å, which is averaged out in the structure that is given.", "In r²SCAN, a gap as narrow as this crystal's is often half the real one, or less."]}, "run_times": {"this_property": ["Our DFT code, r²SCAN single point with density of states (34 atoms, 75 k-points, 405-point k-mesh for the density of states, spin-polarised): 5.2 min on 16 vCPUs (Intel Xeon)."]}}